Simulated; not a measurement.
{"formula": "PtGeF6", "space_group": "C2/m", "property": "large polarons", "method": {"name": "r²SCAN+rVV10, by Fröhlich's model and Feynman's solution of it, from the band masses, the Born charges and the vibrations at Γ, with the response to a field in r²SCAN", "program": "dft", "known_error": "In our tests on six simple semiconductors and halides, the electrons' coupling lay within 20% of the value that follows from measurements in five (listed by Devreese, arXiv:cond-mat/0004497) and was half of it in CuCl (whose measured phonon we took from memory), and holes, edges of d or f bands and compounds of Pb, Bi or Po weren't tested."}, "notes": ["Spin–orbit coupling is left out. Where an edge is made of the levels of Pt, other than s levels, it can change that carrier's mass severalfold, and the other values change with the mass.", "Masses are in electron masses, at the polar phonons' energy from each band edge, and α is the Fröhlich coupling. The model leaves out short-range forces, which can trap a carrier whatever its α.", "Here k is in the reciprocal vectors of the cell that is given.", "The remaining notes are on the crystal's structure and ground state.", "In our tests on compounds of Rh, Ir, Pd, Pt or Au with oxygen or a halogen, the gap in r²SCAN+rVV10 was typically 30 to 50% narrower than HSE06's, which may itself be too wide.", "With spin–orbit coupling a gap in r²SCAN+rVV10 is usually too narrow, so it needn't be nearer the real one than the gap without."], "caution": "Some of these results are doubtful; see the notes after them.", "values": {"electron_frohlich_coupling": 5.25, "electron_polaron_binding_meV": 321, "electron_polaron_mass_m_e": null, "hole_frohlich_coupling": 8.69, "hole_polaron_binding_meV": null, "hole_polaron_mass_m_e": null, "mean_longitudinal_polar_phonon_meV": 57}, "structure": {"cell": {"a": 8.929, "b": 5.308, "c": 4.56, "beta": 109.4}, "sites": [["Pt", "2a", 0, 0, 0], ["Ge", "2d", 0, 0.5, 0.5], ["F", "4i", 0.335, 0, 0.6142], ["F", "8j", 0.0959, 0.2535, 0.7921]], "relaxed_in": "r²SCAN+rVV10", "starting_structure": "a calculated one from the Alexandria database"}, "ground_state": {"method": "r²SCAN+rVV10", "program": "dft", "energy_above_hull_meV_per_atom": 48, "magnetic_order": "none"}, "notes_on_the_results": {"notes": ["ε∞ is 2.66 and ε₀ is 4.97, and 1/ε∞ − 1/ε₀, as a mean over directions, is 0.168. The longitudinal polar modes that screen most lie between 38 and 80 meV.", "Electrons, at a point near k = (0, 0.49, 0.5): the conductivity mass is 3.1, and α uses ⟨√m⟩² = 4.4. Summed over the polar modes, α is 5.25, and with a mean phonon of 56 meV the length √(ħ/2mω) is 3.9 Å. The polaron is bound by 321 meV, and its mass is 68. With the band's anisotropy, the coupling is taken to add to the polaron's mass as α = 7.53 would in a round band. By direction and band, the masses run from about 1.4 to 31 or more, so one mass stands for them only roughly. The polaron's mass counts as no value, since at so strong a coupling it rises steeply with any error in α, and the carrier may trap itself.", "Holes, at a point near k = (0, 0.29, 0.5): the conductivity mass is 10, and α uses ⟨√m⟩² = 11. Summed over the polar modes, α is 8.69, and with a mean phonon of 58 meV the length √(ħ/2mω) is 2.5 Å. The polaron is bound by 627 meV, and its mass is 650. The polaron's binding and mass count as no value, since so strongly coupled a carrier may well trap itself and hop, which a large polaron's model doesn't describe.", "The remaining notes are on the crystal's structure and ground state.", "The crystal's relaxation began in space group P-1 with 8 atoms in the primitive cell, and ended within 0.03 Å of the higher symmetry of space group C2/m."]}, "run_times": {"this_property": ["r²SCAN+rVV10 finite-difference Γ-point phonons with their ground state (8 atoms, 144 k-points): 62 s on 16 vCPUs (Intel Xeon).", "r²SCAN DFPT permittivity and Born charges with their ground state (8 atoms, 144 k-points, further k-points of its own for the field's response): 11 s on 16 vCPUs (Intel Xeon).", "r²SCAN+rVV10 single point with band energies, 2 runs (8 atoms, 105 k-points, bands at 196 k-points): 7 to 8 s each on 16 vCPUs (Intel Xeon).", "Together these used 23 vCPU-minutes."]}}